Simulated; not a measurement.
{"formula": "Na3Yb2CrO6", "space_group": "C2/m", "property": "magnetic ground state among collinear orders", "method": {"name": "r²SCAN+U (U = 1 eV on Cr)", "program": "dft", "known_error": "On oxides and halides with a U in our tests, it told rightly whether a magnet has a net moment or is an antiferromagnet in 158 of 184, missed measured ordered moments by 0.3 μB on average, and gave an order to 10 of 11 that really have none."}, "notes": ["The moments are spins alone, and a site's is that within a sphere whose radius is about 0.4 of its atom's shortest bond.", "A label such as O1 counts that element's sites, in the structure's order.", "r²SCAN binds trivalent Yb too weakly, by about 0.6 eV for each Yb atom beyond its usual error, and divalent YbCl₂ by 0.4, in our tests against measurement. It also puts Yb's filled 4f levels too high, which narrows the gap of a compound of divalent Yb or closes it.", "Beside the open 4f shell of trivalent Ce, Eu or Yb, the gap in r²SCAN+U usually opens at the 4f levels, and was 4 to 8 times too narrow in our tests on five oxides."], "caution": "Some of these results are doubtful; see the notes after them.", "structure": {"cell": {"a": 5.58, "b": 9.673, "c": 5.725, "beta": 108.75}, "sites": [["Na", "2a", 0, 0, 0], ["Na", "4g", 0, 0.3414, 0], ["Yb", "4h", 0, 0.167, 0.5], ["Cr", "2d", 0, 0.5, 0.5], ["O", "4i", 0.2559, 0, 0.7041], ["O", "8j", 0.2241, 0.3444, 0.7076]], "relaxed_in": "r²SCAN+U (U = 1 eV on Cr)", "starting_structure": "a calculated one from the Open Quantum Materials Database"}, "values": {"magnetic_order": "antiferromagnetic", "kind_of_order_is_decided_in_this_method": false, "net_moment_μB_per_formula_unit": 0.0, "site_moments_μB": {"Yb": [0.91, -0.91], "Cr": [2.5, -2.5], "O1": [0.04, -0.04], "O2": [0.03, -0.03]}, "list_of_orders": [{"order": "the ground state's order (spins opposed in none of the Cr–Cr pairs at 5.58 Å, all at 5.72 Å and all at 6.59 Å)", "energy_meV_per_magnetic_atom": -0.3}, {"order": "parallel spins", "energy_meV_per_magnetic_atom": 0}, {"order": "spins opposed in 2/3 of the Cr–Cr pairs at 5.58 Å, all at 5.72 Å and all at 6.59 Å", "energy_meV_per_magnetic_atom": 1.1}, {"order": "spins opposed in 2/3 of the Cr–Cr pairs at 5.58 Å, all at 5.72 Å and none at 6.59 Å", "energy_meV_per_magnetic_atom": 1.2}, {"order": "Cr opposed to Yb", "energy_meV_per_magnetic_atom": 2.9}]}, "ground_state": {"method": "r²SCAN+U", "program": "dft", "energy_above_hull_meV_per_atom": 42}, "notes_on_the_results": {"notes": ["By their coarse meshes of k-points, the list's energies can be several meV off.", "The magnetic order is undecided, since the lowest states are too close to rank with confidence. One of them has a net moment of 5.0 μB per formula unit, and the values are for another. Cr spins are parallel out to 5.58 Å, and opposed in all of the Cr–Cr pairs at 5.72 Å and in all at 6.59 Å. Yb spins are parallel out to 5.58 Å, and opposed in all of the Yb–Yb pairs at 5.73 Å and in none at 6.45 Å. The spins form alternating (001) layers, 5.4 Å apart.", "This is the lowest state found from 15 collinear starts. The list's distances and energies, per Yb or Cr atom, are from rougher runs with fewer k-points, on the structure relaxed from parallel spins. With the full k-points, and relaxed only where that promised a gain, this state lies 0.3 meV per Yb or Cr atom below parallel spins. Relaxing this order promised next to no gain, so its structure is the one to which the parallel start relaxed. In the rougher runs, an opposed order at +2.9 meV per Yb or Cr atom has a gap in r²SCAN+U that is 0.17 eV narrower than parallel spins'. The list leaves out further states, from +1.2 up.", "Its bands and formation energy have no values with spin–orbit coupling, since the run with it ended with other moments than the run without, which may or may not be the coupling's doing.", "The sizes of their spin moments in μB with the coupling, and in brackets without it, are: Yb 0.83 (0.91), Cr 0.86 (2.50)."]}}